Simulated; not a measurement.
{"formula": "Ca2NiTaO6", "space_group": "P2_1/m", "property": "electric field gradients and quadrupole couplings", "method": {"name": "r²SCAN+U (U = 2.4 eV on Ni)", "program": "our DFT code", "known_error": "In our tests on 74 crystals, none a known magnet or with a U, 83 quadrupole couplings lay typically 10% from the measured ones, but small ones can be far off, and in four salts with nearly degenerate d orbitals Fe's Mössbauer splittings were mostly 1.6 to 3 times too large."}, "notes": ["The gradients are for atoms at rest. Vzz is the tensor's principal value of largest size. A coupling is the size of eQVzz/h, for the isotope's tabulated quadrupole moment Q (Stone, IAEA, INDC(NDS)-0833, 2021). A site's number counts its element's sites in the structure's order.", "Spin–orbit coupling is left out, which can move the gradients at and beside Ta. In our tests it moved some heavy elements' by next to nothing, and Bi's in Bi₂Se₃ by over half.", "The gradient at Ni is less sure than the known error says. In our repeats of gradients over 0.3 × 10²¹ V/m² that passed our other checks, our DFT code's and VASP's sizes differed by over a quarter at 17 of 48 sites of Ni and 12 of 44 of Ir, against 4% of all others.", "The gradients are those of the magnetic state, whose order, uneven filling of the orbitals or slight distortion can give a site a gradient or an asymmetry that the structure's symmetry forbids. Where it makes a site's atoms differ, the largest is given. An NQR line leaves out the hyperfine field of that order, which would split it.", "The remaining notes are on the crystal's structure and ground state.", "r²SCAN+U can choose the wrong magnetic order, or give one to a crystal that really has none."], "caution": "Some of these results are doubtful; see the notes after them.", "structure": {"cell": {"a": 5.389, "b": 7.674, "c": 5.543, "beta": 91.02}, "sites": [["Ca", "2e", 0.0096, 0.25, 0.4349], ["Ca", "2e", 0.4821, 0.25, 0.9599], ["Ni", "2a", 0, 0, 0], ["Ta", "2d", 0.5, 0, 0.5], ["O", "2e", 0.5886, 0.25, 0.5265], ["O", "2e", 0.9078, 0.25, 0.0253], ["O", "4f", 0.2115, 0.043, 0.7025], ["O", "4f", 0.2944, 0.046, 0.2104]], "relaxed_in": "r²SCAN+U (U = 2.4 eV on Ni)", "starting_structure": "a calculated one from the Alexandria database"}, "values": {"sites": {"Ca1": {"Vzz_1e21_V_per_m2": -2.42, "asymmetry": 0.05, "isotope": "43Ca", "quadrupole_coupling_size_MHz": 2.39, "highest_NQR_line_MHz": 0.512}, "Ca2": {"Vzz_1e21_V_per_m2": -2.36, "asymmetry": 0.32, "isotope": "43Ca", "quadrupole_coupling_size_MHz": 2.33, "highest_NQR_line_MHz": 0.493}, "Ni": {"Vzz_1e21_V_per_m2": 4.06, "asymmetry": 0.22, "isotope": "61Ni", "quadrupole_coupling_size_MHz": 15.9, "highest_NQR_line_MHz": 8.01}, "Ta": {"Vzz_1e21_V_per_m2": 9.53, "asymmetry": 0.6, "isotope": "181Ta", "quadrupole_coupling_size_MHz": 730, "highest_NQR_line_MHz": 151}, "O1": {"Vzz_1e21_V_per_m2": 1.65, "asymmetry": 0.34, "Vzz_axis": "along b", "isotope": "17O", "quadrupole_coupling_size_MHz": 1.02, "highest_NQR_line_MHz": 0.3}, "O2": {"Vzz_1e21_V_per_m2": 15.8, "asymmetry": 0.34, "Vzz_axis": "along b", "isotope": "17O", "quadrupole_coupling_size_MHz": 9.79, "highest_NQR_line_MHz": 2.87}, "O3": {"Vzz_1e21_V_per_m2": 4.45, "asymmetry": 0.52, "Vzz_axis": "towards a neighbouring Ni", "isotope": "17O", "quadrupole_coupling_size_MHz": 2.76, "highest_NQR_line_MHz": 0.788}, "O4": {"Vzz_1e21_V_per_m2": 6.04, "asymmetry": 0.33, "Vzz_axis": "towards a neighbouring Ni", "isotope": "17O", "quadrupole_coupling_size_MHz": 3.74, "highest_NQR_line_MHz": 1.1}}}, "ground_state": {"method": "r²SCAN+U", "program": "our DFT code", "energy_above_hull_meV_per_atom": 45, "magnetic_order": "ferromagnetic", "kind_of_order_is_decided_in_this_method": false}, "notes_on_the_results": {"notes": ["By Löwdin's projections, O2's p orbital along the axis of Vzz holds 1.42 electrons, and the two across it 1.78 each on average; O3's p orbital along the axis of Vzz holds 1.61 electrons, and the two across it 1.70 each on average; O4's p orbital along the axis of Vzz holds 1.58 electrons, and the two across it 1.71 each on average. These counts move charge from anions to cations, so they compare only between sites with like neighbours, and to about 0.03 electron. In our tests such counts followed large changes of a gradient, but not always those of about 10%.", "At Ca1, Ca2, Ni and Ta, a coarser mesh of k-points may change the gradient by up to a quarter, or by 0.04 × 10²¹ V/m² where it is small.", "The remaining notes are on the crystal's structure and ground state.", "The magnetic order is undecided, since the lowest states are too close to rank with confidence.", "The electrons with a U may settle in several states, and this is the lowest that a search found in this cell.", "The crystal comes out as a metal with its U, which suits insulators: a U favours moments, and an order of charges or orbitals that would open a gap can be missed."]}, "run_times": {"this_property": ["Our DFT code, r²SCAN+U single point with electric field gradients, 2 runs (20 atoms, spin-polarised): 72 s (392 k-points) and 2.2 min (840 k-points) on 16 vCPUs (AMD EPYC).", "Our DFT code, r²SCAN+U single point (20 atoms, 400 k-points, spin-polarised): 96 s on 16 vCPUs (AMD EPYC).", "Together these used 80 vCPU-minutes."]}}